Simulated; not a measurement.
{"formula": "WFe4Pt", "space_group": "F-43m", "property": "surface energy and work function", "of": {"face": "(1 1 0)", "termination": "half a plane of Fe, with WFe2Pt at 1.19 Å beneath it as cut"}, "method": {"name": "r²SCAN on a slab", "program": "dft", "known_error": "In our r²SCAN tests on four faces of Fe and Ni, work functions were 0.25 to 1.0 eV too low, and Fe's mean surface energy matched measurement; other magnets' are untested."}, "notes": ["The slab was started in the crystal's magnetic order, and no other was tried at the face.", "The surface stress is rough: in our test on one face of a metal, it went from 0.8 to 1.9 N/m with the mesh and the thickness.", "The moments are sizes, for each element's outermost atoms, however deep those lie. Each is within a sphere whose radius is about 0.4 of its atom's shortest bond, so a change in that bond at the face changes the value by that alone.", "The cut leaves half of one plane on each side, and a face that ends in a whole plane can have very different values.", "The cut breaks 21.9 Fe–Pt (2.79 Å), 21.9 W–Fe (2.79 Å), 18.8 Fe–Fe (2.36 to 2.39 Å) and 6.3 W–Pt (2.91 Å) bonds per nm², for the two new faces together.", "The slab is bare and stoichiometric. A learned potential (PET-OMat) chose its cut and starting positions, from which r²SCAN relaxed it. A reconstruction may have been missed, and no other thickness was tried.", "The values leave out spin–orbit coupling.", "The remaining notes are on the crystal's structure and ground state.", "r²SCAN puts the magnetic metals Cr, Fe and Co too low in energy beside many of their compounds, so one that has been made can seem unstable, most of all where that element is among its competing phases.", "The magnetic orders were compared without spin–orbit coupling, which is strong on W, and can change which is lowest.", "r²SCAN can give a metal moments that are too large, or that the real one lacks, and can choose the wrong order."], "structure": {"cell": {"a": 6.724}, "sites": [["W", "4a", 0, 0, 0], ["Fe", "16e", 0.6258, 0.6258, 0.6258], ["Pt", "4c", 0.25, 0.25, 0.25]], "relaxed_in": "r²SCAN", "starting_structure": "a calculated one from the Alexandria database", "slab": {"atoms": 60, "thickness_A": 11.9, "surface_cell": {"a": 6.72, "b": 9.51, "gamma": 90.0}}}, "values": {"surface_energy_J_per_m2": 2.54, "work_function_eV": 4.24, "tensile_surface_stress_averaged_over_directions_N_per_m": 2.5, "outer_atoms_move_out_from_slab_middle_A": {"Fe": -0.06}, "moment_within_spheres_of_topmost_atoms_μB": {"Fe": 3.09, "W": 0.87}, "their_moment_within_spheres_in_the_crystal_μB": {"Fe": 2.54, "W": 1.02}}, "ground_state": {"method": "r²SCAN", "program": "dft", "energy_above_hull_meV_per_atom": 148, "magnetic_order": "ferrimagnetic"}, "notes_on_the_results": {"notes": ["Another cut of this face gives 2.52 J/m², as the mean of its two sides.", "Another cut of this face gives 2.53 J/m², as the mean of its two sides."]}, "run_times": {"this_property": ["The learned potential PET-OMat, first guess at the structure, which DFT may not use (6 atoms): 10 s on 4 vCPUs (AMD EPYC).", "The learned potential PET-OMat, screening and relaxations of candidate slabs, 3 runs (at most 96 atoms): from 48 s (1 face) to 1.9 min (7 faces) on 16 vCPUs, summing to 3.7 min.", "r²SCAN relaxation in a fixed cell, 7 runs (spin-polarised, cell with vacuum): from 47 s (18 atoms, 64 k-points, 5 steps) to 6.8 min (48 atoms, 32 k-points, 6 steps) on 16 vCPUs, summing to 21 min.", "r²SCAN single point, 11 runs (spin-polarised): from 20 s (18 atoms, 144 k-points, cell with vacuum) to 11 min (60 atoms, 54 k-points, cell with vacuum) on 16 vCPUs, summing to 45 min.", "r²SCAN single point, 3 runs (6 atoms, spin-polarised): from 4.6 min (2,448 k-points) to 8.4 min (3,024 k-points) on 4 vCPUs (Intel Xeon), summing to 18 min.", "Together these used 20 vCPU-hours.", "These runs were for 7 cuts of its faces together."]}}